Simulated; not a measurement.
{"formula": "Sr2Pd2Zn", "space_group": "Immm", "property": "electric field gradients and quadrupole couplings", "method": {"name": "r²SCAN", "program": "our DFT code", "known_error": "In our tests on 74 crystals, 83 quadrupole couplings of various elements lay typically 10% from the measured ones, and within 25% four times in five, though small ones can be far off."}, "notes": ["The gradients are for atoms at rest. Vzz is the tensor's principal value of largest size. A coupling is the size of eQVzz/h, for the isotope's tabulated quadrupole moment Q (Stone, IAEA, INDC(NDS)-0833, 2021).", "The gradient at Pd is what is left of large parts that cancel. In our repeats of gradients over 0.3 × 10²¹ V/m² that passed our other checks, our DFT code's and VASP's sizes differed by over a quarter at 3 of 36 sites of Pd and 12 of 55 of Pt."], "caution": "Some of these results are doubtful; see the notes after them.", "values": {"sites": {"Sr": {"Vzz_1e21_V_per_m2": 4.88, "asymmetry": 0.9, "isotope": "87Sr", "quadrupole_coupling_size_MHz": 36.0, "highest_NQR_line_MHz": 5.58}, "Pd": {"Vzz_1e21_V_per_m2": -10.8, "asymmetry": 0.91, "isotope": "105Pd", "quadrupole_coupling_size_MHz": 172, "highest_NQR_line_MHz": 46.1}, "Zn": {"Vzz_1e21_V_per_m2": 7.16, "asymmetry": 0.79, "Vzz_axis": "along c", "isotope": "67Zn", "quadrupole_coupling_size_MHz": 21.1, "highest_NQR_line_MHz": 5.79}}}, "structure": {"cell": {"a": 4.371, "b": 5.875, "c": 9.349}, "sites": [["Sr", "4i", 0, 0, 0.3048], ["Pd", "4g", 0, 0.2461, 0], ["Zn", "2b", 0, 0.5, 0.5]], "relaxed_in": "r²SCAN", "starting_structure": "a calculated one, made by putting other elements into a structure from the Materials Project or the Crystallography Open Database and relaxing it with the learned potential PET-OMat"}, "ground_state": {"method": "r²SCAN", "program": "our DFT code", "energy_above_hull_meV_per_atom": 0, "magnetic_order": "none"}, "notes_on_the_results": {"notes": ["At Sr and Pd, a coarser mesh of k-points may change the gradient by up to a quarter, or by 0.04 × 10²¹ V/m² where it is small.", "Where the asymmetry is near 1, Vzz's sign and axis say little."]}, "run_times": {"this_property": ["Our DFT code, r²SCAN single point with electric field gradients (5 atoms, 3,645 k-points): 16 s on 16 vCPUs (AMD EPYC).", "Our DFT code, r²SCAN single point with electric field gradients (5 atoms, 1,944 k-points): 32 s on 4 vCPUs (AMD EPYC).", "Together these used 6.4 vCPU-minutes."]}}